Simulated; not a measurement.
{"step": "W(CH3NCH2)(N(CH3)2)* → W(N(CH3)2)* + CH3NCH2*", "face": "tetragonal WSi₂(112)", "about": "Part of a network of reactions for the thermal atomic layer deposition of WSi2 on itself. The slab was cut from the crystal at rev-vdW-DF2's lattice (a = 3.226, c = 7.858 Å), and is 8.4 Å thick, with its lowest 57% of atoms held and Si outermost. In rev-vdW-DF2 it had the lowest surface energy of 19 endings of 9 low-index faces that aren't polar, each in its smallest cell, at chemical potentials midway between those of the film's equilibria with its two neighbouring solids. In rev-vdW-DF2's tests of this slab with Cl, CO and an adatom, a finer k-mesh than the energies' moved an energy of adsorption by up to 0.005 eV (0.3%), a wider cell (where the site was the same) by 0.04 eV (2.4%), and more held layers by 0.09 eV (5.5%), where the percentages are of those energies' mean size. Its outer atoms shift off their symmetric places, in patterns that lie within 0.02 eV a cell of one another. The film is taken to be this form of the crystal, though it may grow in another, or be amorphous.", "method": "Plane-wave PAW DFT in our DFT code. rev-vdW-DF2 made the structures and vibrations, from starts that learned potentials proposed, and r²SCAN+rVV10, optB88-vdW and RPBE are single points on those structures. optB88-vdW is close kin to rev-vdW-DF2, so their agreement shows little, and RPBE has no dispersion, so it binds large fragments too weakly. A star marks what is adsorbed. Each fragment is alone in its cell on a clean face, where a film that grows is crowded and rough. Energies are electronic, with no zero-point energy unless they say so. The slab is W24Si60, with its lowest 48 atoms held, in a cell of 1.24 nm² by 25 Å, with a dipole correction. Its k-mesh is 2×2 shifted for structures and 3×3 for energies, which are extrapolated from a Gaussian smearing of 0.2 eV. Each energy had a search for lower electronic states. rev-vdW-DF2's also tested for a magnet, and the other methods have spin only where it found one. Wavenumbers are with the slab held still, so by the reduced mass the stretch of a bond to one of its atoms is too low, by up to about half where that atom is much the lighter. Reactants and products are each at their lowest found, and apart, from runs that aren't among those timed here. Atoms count as bonded within 1.22 times the sum of their covalent radii plus 0.1 Å, and hollows of different stacking aren't told apart.", "search": "The learned potential PET-MAD began 18 scans and 40 guesses with the bonds half made, and refined the lowest, which it also tried at 24 other places. Another learned potential climbed from 32 copies of the lowest tops. DFT tried 2 of the lowest paths, and a lower one may exist. Moves between sites and conformers are taken to be faster than the step. One calculator jumped between all these structures, which is the likely cause of any warning on its trajectory's energy.", "known_errors": ["Against 15 barriers of small molecules on Ru, Rh, Ir and NiAl, derived from measurements (three are those of functionals that match molecular beams, one of them RPBE), the mean absolute error was 0.41 eV (46% of the mean size) in rev-vdW-DF2, 0.50 (55%) in r²SCAN+rVV10, 0.35 (39%) in optB88-vdW and 0.16 (18%) in RPBE. On average rev-vdW-DF2 put the 7 from the gas 0.56 eV (77%) too low, the 5 splittings on the surface 0.29 eV (31%) too low and the 3 recombinations 0.28 eV (22%) too high. In rev-vdW-DF2, 29 differences between them of over 0.2 eV (0.87 on average) were 58% off, and 86% had the right sign. So rev-vdW-DF2 missed our pass mark (0.2 eV and 25%, with differences under 50% off and 85% right in sign). RPBE met it. Trends between faces are barely tested. No measured case had a halogen, a precursor or a large ligand, or was on Mo or a silicide.", "In all 26 whole reactions that were checked against tabulated enthalpies (of metal halides, carbonyls and RuO₄), all four methods put the way from the gaseous precursor to the film too far uphill, by a mean 1.6 to 1.9 eV a molecule (47% to 57% of the mean size). Their spread doesn't show this error, and how it's shared among the steps is unknown.", "A random 162 steps were searched again on PET-MAD alone, about three times as hard and from another seed. In rev-vdW-DF2 its top was over 0.1 eV lower (about 14% of a typical barrier) in 24, and that much higher in 11. Only 10 of the lower ones were converged saddles that lead to the products, and those were at most 0.5 eV lower.", "As a test of the program alone, VASP made r²SCAN+rVV10 single points on the same structures for 1099 steps of smaller fragments without spin. Its barriers differed from our DFT code's by a mean 0.004 eV (0.6% of their mean size), and by at most 0.03."], "outcome": "The top is a saddle that was converged on DFT's forces, with a negative curvature along its mode. DFT relaxations from its two sides gave the structures before and after it. Those could stop at 0.05 eV/Å, so either may be a shelf and no true minimum.", "top_above_the_reactants_eV": {"rev-vdW-DF2": 1.18, "r²SCAN+rVV10": 1.34, "optB88-vdW": 1.16, "RPBE": 1.03, "range": "0.31 eV, 26% of their mean size (0.18 eV without RPBE)"}, "reaction_energy_eV": {"rev-vdW-DF2": 0.52, "r²SCAN+rVV10": 0.58, "optB88-vdW": 0.45, "RPBE": 0.2, "range": "0.38 eV, 87% of their mean size (0.13 eV without RPBE)", "signs": "agree"}, "rates": {"about": "By transition-state theory, at kT/h over the highest in free energy of the top and the two sides, with no tunnelling, diffusion or count of equivalent paths. Where two fragments meet, a constant is per site, and is to be multiplied by both coverages. The adsorbate's atoms vibrate harmonically on a rigid slab, with imaginary modes and those under 50 cm⁻¹ raised to that, which understates the entropy of what is loosely bound.", "°C": [200, 300, 400], "forward": {"rev-vdW-DF2_zero_point_change_to_the_top_eV": -0.05, "rev-vdW-DF2_prefactor_over_the_top_at_300_°C_per_s": "7.1e+13", "log10_rate_constant_per_s": {"rev-vdW-DF2": [1.8, 3.9, 5.5], "r²SCAN+rVV10": [0.0, 2.5, 4.3], "optB88-vdW": [1.9, 4.1, 5.6], "RPBE": [3.3, 5.2, 6.6], "range": [3.3, 2.7, 2.3], "range_without_RPBE": [1.9, 1.6, 1.3]}}, "backward": {"rev-vdW-DF2_zero_point_change_to_the_top_eV": -0.04, "rev-vdW-DF2_prefactor_over_the_top_at_300_°C_per_s": "4.5e+12", "log10_rate_constant_per_s": {"rev-vdW-DF2": [5.9, 7.1, 8.0], "r²SCAN+rVV10": [4.9, 6.3, 7.3], "optB88-vdW": [5.4, 6.7, 7.6], "RPBE": [4.1, 5.7, 6.7], "range": [1.8, 1.4, 1.3], "range_without_RPBE": [1.0, 0.8, 0.7]}}}, "in_rev-vdW-DF2": {"apart": {"W(CH3NCH2)(N(CH3)2)*": "W to 5 Si and 2 W; C to 1 Si; N to 1 Si", "W(N(CH3)2)*": "W to 5 Si and 2 W", "CH3NCH2*": "C to 1 Si; N to 1 Si"}, "along_the_path": {"before": {"eV_against_the_top_on_the_structures_mesh": -0.01, "parting_W1–C2_Å": 2.5, "bonded": "W to 5 Si and 2 W; N to 1 Si"}, "top": {"eV_against_the_top_on_the_structures_mesh": 0.0, "parting_W1–C2_Å": 2.69, "bonded": "W to 5 Si and 2 W; N to 1 Si"}, "after": {"eV_against_the_top_on_the_structures_mesh": -0.18, "parting_W1–C2_Å": 3.7, "bonded": "W to 5 Si and 2 W; N to 1 Si"}}, "at_the_top": {"bonds_to_the_slab_Å": {"W1–Si(s)": [2.52, 2.54, 2.61, 2.63, 2.68], "W1–W(s)": [3.31, 3.32], "N5–Si(s)": [1.8]}, "own_bonds_Å": {"C2–N5": 1.39, "N5–C6": 1.46, "W1–N14": 1.96, "C10–N14": 1.46, "N14–C15": 1.45}, "bader_charge_e": -0.38, "bader_charges_e": {"W1": 0.71, "C2": 0.24, "N5": -1.39, "C6": 0.32, "C10": 0.32, "N14": -1.08, "C15": 0.34}, "work_function_eV": {"clean": 4.63, "with_it": 3.69}, "d_band_centre_of_the_bonded_atoms_when_clean_eV": -0.31, "largest_move_of_a_slab_atom_Å": 0.37, "wavenumbers_cm-1": "49i 42 66 71 93 106 116 126 151 153 183 188 231 257 292 312 344 370 526 535 591 780 932 957 1026 1045 1072 1082 1103 1133 1218 1228 1233 1381 1388 1404 1411 1418 1425 1427 1431 1438 1445 2854 2876 2880 2921 2925 2957 2986 2997 3014 3021 3092", "structure_Å": "W1 0.00 0.00 0.85; C2 0.20 2.34 2.18; H3 0.44 1.95 3.17; H4 -0.86 2.48 1.99; N5 1.00 3.40 1.78; C6 2.27 3.56 2.49; H7 2.09 3.63 3.58; H8 2.95 2.71 2.29; H9 2.77 4.48 2.15; C10 1.04 -0.63 3.56; H11 1.40 -1.65 3.79; H12 0.79 -0.13 4.51; H13 1.86 -0.08 3.07; N14 -0.13 -0.69 2.69; C15 -1.21 -1.49 3.26; H16 -0.88 -2.54 3.40; H17 -1.50 -1.09 4.25; H18 -2.08 -1.48 2.60; Si(s) 0.01 0.02 -1.82; W(s) -0.76 2.45 -1.25; W(s) 2.47 -0.77 -1.20; Si(s) -1.60 -1.59 -0.50; Si(s) 1.55 1.56 -0.41; Si(s) -2.25 0.79 0.03; Si(s) 0.88 -2.30 -0.01; Si(s) 0.91 4.03 0.09"}}, "doubts": ["Some of these results are doubtful; see the notes after them."], "notes_on_the_results": {"doubts": ["CH3NCH2* moves an atom of the slab by 1.35 Å, so it doesn't simply lie on the face as that was cut."]}, "run_times": ["a search for a fragment's poses with the learned potential PET-MAD (102 atoms): 964 s on 16 vCPUs (AMD EPYC).", "a search for a step's saddles with the learned potential PET-MAD (102 atoms): 2,078 s on 16 vCPUs (AMD EPYC).", "rev-vdW-DF2 search for a saddle and its ends in our DFT code, with the learned potential PET-MAD choosing the steps (102 atoms): 2,987 s on 16 vCPUs (Intel Xeon).", "rev-vdW-DF2 relaxation of a slab in our DFT code (84 atoms): 26 s on 16 vCPUs (AMD EPYC).", "rev-vdW-DF2 single point on a slab in our DFT code, with a search for lower electronic states, 3 runs (84 to 102 atoms): 16 to 198 s each on 16 vCPUs (AMD EPYC).", "r²SCAN+rVV10 single point on a slab in our DFT code, with a search for lower electronic states, 2 runs (84 to 102 atoms): 82 to 192 s each on 16 vCPUs (AMD EPYC).", "optB88-vdW single point on a slab in our DFT code, with a search for lower electronic states, 2 runs (84 to 102 atoms): 29 to 35 s each on 16 vCPUs (AMD EPYC).", "RPBE single point on a slab in our DFT code, with a search for lower electronic states, 2 runs (84 to 102 atoms): 19 to 144 s each on 16 vCPUs (AMD EPYC, Intel Xeon).", "searches for saddles and their ends with a learned potential, and not DFT (102 atoms): 38 s on one shared H100.", "rev-vdW-DF2 force constants of an adsorbate by finite differences in our DFT code, 3 runs (102 atoms): 480 to 1,484 s each on 16 vCPUs (AMD EPYC, Intel Xeon)."]}